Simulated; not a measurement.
{"formula": "SrGa3Al", "space_group": "I4mm", "property": "optical response and colour of a metal", "method": {"name": "r²SCAN", "program": "dft", "known_error": "In our tests on 21 metals, its reflectance near 633 nm missed the measured one by 4 percentage points in the median, but by 19 to 28 in copper, TiN and AuAl₂, and in an earlier test by 38 in VN."}, "notes": ["The spectrum is that of independent particles, without local fields or spin–orbit coupling. The free electrons' damping isn't calculated, but taken as 0.1 eV. The transitions between bands are smeared by 0.1 eV, and their lifetimes, which would smooth peaks and dips, are left out.", "A reflectance is a flat surface's at normal incidence, and the colour is that of its mirror reflection in daylight. They and ε are means over polarisations. The film is free-standing and has that mean ε, and the sunlight is AM1.5G. The sphere is far smaller than the wavelength, and a value for a range is a mean over photon energy.", "The lowest plasmon is taken as the first energy at which ε₁ rises through zero with an ε₂ under 2, or under 5 if that zero is sharp. The strongest peak of energy loss can lie far higher. Over 8 eV ε₁ often grazes zero, so the plasmon can be many eV wide, and another zero could have counted. Its energy hasn't been tested against measurement."], "values": {"unscreened_plasma_energy_of_free_electrons_eV": 4.7, "least_unscreened_plasma_energy_over_polarisations_eV": 2.8, "polarisation_of_plasmon_and_onset": "across c", "lowest_plasmon_eV": 12.88, "interband_onset_eV": null, "reflectance_percent": {"450 nm": 60, "550 nm": 57, "633 nm": 58, "650 nm": 58}, "permittivity_at_633_nm": {"ε1": 1.6, "ε2": 27}, "interband_ε2": {"0.5 eV": 41, "0.75 eV": 33, "1 eV": 21, "1.25 eV": 17, "1.5 eV": 23, "2 eV": 26, "3 eV": 25, "5 eV": 4.7}, "colour_CIELAB": {"L*": 81, "a*": 1, "b*": -2, "C*": 2}, "sunlight_absorbed_by_an_opaque_piece_percent": 38, "daylight_through_a_10_nm_film_percent": 17, "width_of_hyperbolic_range_eV": 0.22, "absorption_of_a_small_sphere_in_water_um2_per_um3": {"400 to 700 nm": 10, "700 to 1350 nm": 4.4}, "mean_interband_ε2_from_800_to_2500_nm": 25}, "structure": {"cell": {"a": 4.452, "c": 10.747}, "sites": [["Sr", "2a", 0, 0, 0], ["Ga", "2a", 0, 0, 0.3875], ["Ga", "4b", 0, 0.5, 0.2544], ["Al", "2a", 0, 0, 0.6244]], "relaxed_in": "r²SCAN", "starting_structure": "a calculated one from the Alexandria database"}, "ground_state": {"method": "r²SCAN", "program": "dft", "energy_above_hull_meV_per_atom": 29, "magnetic_order": "none"}, "notes_on_the_results": {"notes": ["The free electrons' plasma energy is 4.70 eV (5.4 across c and 2.8 along c). The plasmon is given for light polarised across c, where the crystal conducts best. With the transitions between bands, the lowest plasmon lies at 12.88 eV, where that polarisation's ε₁ rises through zero and ε₂, with the free electrons' part, is 0.14.", "Up to 8 eV, the mean ε₂ of the transitions between bands has a local peak of 28 at 1.8 eV. For light polarised across c, the ε₂ of the transitions between bands is already over 1 at 0.3 eV, the lowest energy that is looked at, so no onset is given. A clear window, in which it stays under 1 just above the plasmon, is looked for only where the plasmon lies under 5 eV.", "At 633 nm, by axis, ε is −2.4 + 25i across c and 9.7 + 30i along c. Depending on the polarisation, it reflects 59% across c and 56% along c, a contrast of 3 points.", "The absorption of a small sphere of it in water has no strong, clear peak between 0.5 and 5 eV, but rises to 84 μm² per μm³ by 5 eV. The sphere's plasmon needs ε₁ near −3.5 and a small ε₂.", "From 0.86 eV to 1.08 eV the crystal is hyperbolic: ε₁ is negative for one polarisation and positive for another, and in both larger in size than ε₂. The loss matters least at 0.89 eV, where ε is −43 + 37i across c and 14 + 11i along c. Its lower end is set by the positive ε₁, and just beyond it ε is 12 + 12i along c. Its upper end is set by the negative ε₁, and just beyond it ε is −26 + 26i across c."]}, "run_times": {"this_property": ["r²SCAN single point with independent-particle optics (5 atoms, 576 k-points, 63 bands, k·p interpolation between the k-points): 46 s on 4 vCPUs (AMD EPYC)."]}}